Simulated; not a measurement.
{"formula": "InAlTe3", "space_group": "P2_1/c", "property": "spin–orbit splittings at the band edges", "method": {"name": "r²SCAN with spin–orbit coupling", "program": "dft", "known_error": "In our tests on 11 semiconductors with no atom heavier than tellurium, r²SCAN's split-off energies were typically 5% under the measured ones (in Carrier and Wei, arXiv:cond-mat/0403409), while its gaps are usually too narrow, and its spin splittings have had only one test against measurement (Sakano et al., arXiv:1205.3005)."}, "notes": ["The bands, and so the gap, were made self-consistent with spin–orbit coupling, with no atom moved.", "The crystal has an inversion, which with time reversal keeps every level twofold, so no band's spins are split.", "The remaining notes are on the crystal's structure and ground state.", "Without spin–orbit coupling, a narrow gap in r²SCAN+rVV10 of a compound of Sb, Te, Hg or Tl can be too wide as well as too narrow.", "With spin–orbit coupling a gap in r²SCAN+rVV10 is usually too narrow, so it needn't be nearer the real one than the gap without."], "caution": "The crystal's structure or ground state is in some doubt; see the notes after the results.", "structure": {"cell": {"a": 7.444, "b": 8.14, "c": 13.379, "beta": 123.32}, "sites": [["In", "4e", 0.074, 0.2452, 0.4971], ["Al", "4e", 0.2849, 0.5317, 0.859], ["Te", "4e", 0.0975, 0.0447, 0.6772], ["Te", "4e", 0.2728, 0.547, 0.661], ["Te", "4e", 0.4464, 0.2485, 0.4815]], "relaxed_in": "r²SCAN+rVV10", "starting_structure": "a calculated one from the Alexandria database"}, "values": {"r²SCAN_gap_without_the_coupling_eV": 0.96, "r²SCAN_gap_with_the_coupling_eV": 0.82, "valence_top_at": "Γ", "conduction_bottom_at": "Γ", "valence_spin_splitting_meV": 0, "valence_spin_splitting_coefficient_α_eV_Å": 0, "conduction_spin_splitting_meV": 0, "conduction_spin_splitting_coefficient_α_eV_Å": 0}, "ground_state": {"method": "r²SCAN+rVV10", "program": "dft", "energy_above_hull_meV_per_atom": 33, "magnetic_order": "none"}, "notes_on_the_results": {"notes": ["Without the coupling, neither edge is a threefold level that lies clear of the other bands, so no split-off energy is given.", "The remaining notes are on the crystal's structure and ground state.", "Another structure of this formula, one from our own calculations in space group Cc, lies 32 meV per atom below the crystal."]}, "run_times": {"this_property": ["r²SCAN single point (20 atoms, 18 k-points): 26 s on 4 vCPUs (Intel Xeon).", "r²SCAN single point (20 atoms, 60 k-points): 30 s on 16 vCPUs (Intel Xeon).", "r²SCAN single point with band energies, 4 runs (20 atoms, 18 k-points): from 12 s (bands at 12 k-points) to 61 s (bands at 78 k-points) on 16 vCPUs (Intel Xeon), summing to 1.9 min.", "r²SCAN+SOC single point with band energies (20 atoms, 18 k-points, with a search for the band edges over many further k-points): 18 s on 16 vCPUs (AMD EPYC).", "Together these used 45 vCPU-minutes."]}}